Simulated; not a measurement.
{"formula": "CaZn2F6", "space_group": "C2/m", "property": "Seebeck coefficient against doping and temperature", "of": {"carriers": "holes"}, "method": {"name": "Boltzmann equation at a constant relaxation time, on HSE06's bands with spin–orbit coupling, as our own script fitted them to its levels and r²SCAN's", "program": "The DFT code and BoltzTraP2 26.3.1", "known_error": "In our only tests with gaps over 1 eV in r²SCAN, on three oxides and TiCoSb, whose gaps reach 2.2 eV, it fell short of all 14 measured coefficients, typically by a third."}, "notes": ["BoltzTraP2 interpolated the bands from 341 k-points that symmetry leaves distinct, and misses further points near the edges by about 1 meV.", "Each mass is that of one parabolic band with as many holes and the same conductivity or Seebeck coefficient.", "The values without an axis are for grains of all orientations side by side. In so low a symmetry the axes are the conductivity's principal ones, which are found anew at each doping and temperature.", "While one sign of carrier conducts, the coefficient depends on how the relaxation time changes with energy, and not on its length. The second set of values has scattering in proportion to the density of states, which in doped crystals missed measurements by more, nearly always falling short, and sometimes had the wrong sign.", "Doping only moves the Fermi level in the static crystal's bands, which is crude at 10²¹ per cm³. Phonon drag and polarons are left out, and whether the crystal can be so doped or so heated isn't calculated.", "The remaining notes are on the crystal's structure and ground state.", "The gap of a halide in r²SCAN is typically 25 to 35% too narrow, by our tests."], "caution": "Some of these results are doubtful; see the notes after them.", "structure": {"cell": {"a": 10.235, "b": 3.87, "c": 7.086, "beta": 119.73}, "sites": [["Ca", "2a", 0, 0, 0], ["Zn", "4i", 0.1737, 0, 0.6054], ["F", "4i", 0.0161, 0, 0.693], ["F", "4i", 0.2829, 0, 0.4074], ["F", "4i", 0.3526, 0, 0.8966]], "relaxed_in": "r²SCAN", "starting_structure": "a calculated one from the Alexandria database"}, "values": {"net_doping_per_cm3": [1e+18, 1e+19, 1e+20, 1e+21], "seebeck_coefficient_microvolt_per_K": {"300 K": [742, 544, 347, 157], "600 K": [813, 614, 416, 221], "900 K": [851, 653, 455, 258]}, "seebeck_coefficient_with_scattering_by_density_of_states_microvolt_per_K": {"300 K": [698, 500, 306, 132], "600 K": [781, 583, 385, 192], "900 K": [828, 630, 432, 236]}, "seebeck_coefficient_by_axis_microvolt_per_K": {"best conducting": {"300 K": [758, 559, 362, 173], "600 K": [828, 630, 431, 235], "900 K": [861, 662, 464, 266]}, "second": {"300 K": [725, 527, 329, 135], "600 K": [787, 588, 390, 194], "900 K": [829, 631, 432, 236]}, "third": {"300 K": [732, 534, 337, 147], "600 K": [827, 629, 432, 241], "900 K": [883, 685, 487, 291]}}, "conductivity_over_relaxation_time_1e18_per_ohm_m_s": {"300 K": [0.0082, 0.082, 0.81, 7.6], "600 K": [0.0067, 0.067, 0.67, 6.4], "900 K": [0.0057, 0.057, 0.57, 5.5]}, "conductivity_over_relaxation_time_by_axis_1e18_per_ohm_m_s": {"best conducting": {"300 K": [0.013, 0.13, 1.3, 13], "600 K": [0.012, 0.12, 1.2, 12], "900 K": [0.011, 0.11, 1.1, 11]}, "second": {"300 K": [0.011, 0.11, 1.1, 9.4], "600 K": [0.0074, 0.074, 0.73, 6.7], "900 K": [0.0056, 0.056, 0.56, 5.2]}, "third": {"300 K": [0.00086, 0.0086, 0.085, 0.76], "600 K": [0.0007, 0.007, 0.069, 0.66], "900 K": [0.00066, 0.0066, 0.066, 0.65]}}, "fermi_level_below_the_valence_band_top_eV": {"300 K": [-0.16, -0.1, -0.04, 0.03], "600 K": [-0.38, -0.26, -0.14, -0.01], "900 K": [-0.61, -0.43, -0.26, -0.07]}, "conductivity_mass_in_electron_masses": {"300 K": [3.4, 3.4, 3.5, 3.7], "600 K": [4.2, 4.2, 4.2, 4.4], "900 K": [5.0, 5.0, 5.0, 5.2]}, "seebeck_mass_in_electron_masses": {"300 K": [6.9, 6.9, 6.9, 6.5], "600 K": [5.9, 5.9, 5.9, 5.7], "900 K": [5.3, 5.3, 5.3, 5.2]}, "highest_power_factor_over_relaxation_time_1e10_W_per_m_K2_s": {"300 K": 19, "600 K": 31, "900 K": 36}, "doping_at_that_power_factor_per_cm3": {"300 K": 9e+20, "600 K": 1e+21, "900 K": 1e+21}, "seebeck_coefficient_at_that_power_factor_microvolt_per_K": {"300 K": 169, "600 K": 221, "900 K": 258}, "gap_of_these_bands_eV": 6.88}, "ground_state": {"method": "r²SCAN", "program": "dft", "energy_above_hull_meV_per_atom": 37, "magnetic_order": "none"}, "notes_on_the_results": {"notes": ["The bands are r²SCAN's, corrected by a fit to HSE06's own levels at 61 k-points. Near the edges the fit misses a point that is left out of it by about 2 meV, on average.", "The bands have a gap of 6.88 eV, against a gap of 5.14 eV in r²SCAN with spin–orbit coupling.", "Within 0.3 eV of their top, the valence bands have maxima at a point near k = (0, 0.41, 0.5) (2 valleys) and at a point near k = (0.91, 0.43, −0.54) (2 valleys, 0.15 eV lower). Here k is in the reciprocal axes of the conventional cell. Valleys with a barrier of under 15 meV between them count as one.", "The highest power factor is sought among the dopings of 10¹⁷ to 10²¹ per cm³ that give the coefficient the carriers' own sign, and leave the Fermi level within 0.5 eV of the gap. At 600 and 900 K it is still rising at one of those limits.", "The remaining notes are on the crystal's structure and ground state.", "Another structure of this formula, one from Alexandria in space group P-31m, lies 20 meV per atom below the crystal."]}, "run_times": {"this_property": ["r²SCAN+SOC single point with band energies, 6 runs (9 atoms, 100 k-points): from 10 s (bands at 31 k-points) to 24 s (bands at 111 k-points) on 16 vCPUs (Intel Xeon), summing to 1.7 min.", "Gaussian-process model of a hybrid's correction to the bands, 3 runs: 1 to 3 s each on 4 vCPUs (Intel Xeon), summing to 6 s.", "HSE06+SOC single point with band energies, 2 runs (9 atoms, 36 k-points, light settings): 57 s (bands at 20 k-points) and 72 s (bands at 28 k-points) on 16 vCPUs (Intel Xeon).", "BoltzTraP2, band interpolation and Boltzmann transport (9 atoms, 6 bands, 341 irreducible k-points): 10 s on 4 vCPUs (Intel Xeon).", "BoltzTraP2, band interpolation and search for valleys (9 atoms, 6 bands, 341 irreducible k-points): 6 s on 4 vCPUs (Intel Xeon).", "Together these used 63 vCPU-minutes."]}}